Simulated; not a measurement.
{"series": "The ions of M(cod), in the gas", "what_changes": "the central atom, M", "about": "These values are gathered from the members' own records, and the series may have further members that aren't given here. A pair of members is compared in the methods that have both. The methods disagree on it if two put it in opposite orders, each by more than any stated margin, and it's otherwise too close to tell if one is within that margin. Signs are counted likewise. A percentage is null where the mean size is within the margin. Agreement between methods doesn't show that they're right.", "quantities": [{"quantity": "the vertical ionisation energy, in eV", "methods_and_checks": ["Single points in PySCF, in a triple-zeta basis with diffuse functions (quadruple zeta for CCSD(T)), on ωB97X-D3(BJ) structures, with a shared spin–orbit shift and, unless the value is vertical, zero-point energy. A member may never have been made. The check that follows covers only the members that are marked as within it. On 24 measured vertical ionisation energies of transition metals' compounds (d⁰ and d¹⁰ halides and oxides, metallocenes and two carbonyls), ωB97M-V is off by a mean of 0.22 eV (2.3%), which passes the limit of 5% that was set beforehand, as do its trends."], "members": [{"member": "Mo(cod)", "ωB97M-V": 6.17, "PBE0-D3(BJ)": 6.31, "r²SCAN-D4": 6.36, "B2GP-PLYP-D3(BJ)": 6.24}, {"member": "Fe(cod)", "note": "In ωB97M-V, Fe(cod) is a mixture of spins (⟨S²⟩ is 2.52, against 2.00 for a pure triplet), and no energy is corrected for that.", "ωB97M-V": 5.47, "PBE0-D3(BJ)": 5.45, "r²SCAN-D4": 5.64, "B2GP-PLYP-D3(BJ)": 5.01}, {"member": "Ru(cod)", "ωB97M-V": 6.24, "PBE0-D3(BJ)": 6.15, "r²SCAN-D4": 6.16, "B2GP-PLYP-D3(BJ)": 6.41}, {"member": "Rh(cod)", "ωB97M-V": 6.0, "PBE0-D3(BJ)": 6.01, "r²SCAN-D4": 6.0, "B2GP-PLYP-D3(BJ)": 6.09}, {"member": "Ir(cod)", "ωB97M-V": 5.9, "PBE0-D3(BJ)": 5.88, "r²SCAN-D4": 5.88, "B2GP-PLYP-D3(BJ)": 5.87}, {"member": "Pt(cod)", "ωB97M-V": 7.45, "PBE0-D3(BJ)": 7.5, "r²SCAN-D4": 7.47, "B2GP-PLYP-D3(BJ)": 7.75}], "agreement": {"margin": 0.05, "all methods": {"on_each_member's_sign": {"agree": 6, "disagree": 0}, "on_each_pair's_order": {"agree": 14, "disagree": 1}}, "PBE0-D3(BJ) against ωB97M-V": {"on_each_member's_sign": {"agree": 6, "disagree": 0}, "on_each_pair's_order": {"agree": 14, "disagree": 1}, "mean_difference": 0.0117, "mean_absolute_difference_as_percent_of_the_mean_size": 0.9, "mean_absolute_difference_in_changes_between_members_as_percent_of_their_mean_size": 12.5}, "r²SCAN-D4 against ωB97M-V": {"on_each_member's_sign": {"agree": 6, "disagree": 0}, "on_each_pair's_order": {"agree": 14, "disagree": 1}, "mean_difference": 0.0467, "mean_absolute_difference_as_percent_of_the_mean_size": 1.3, "mean_absolute_difference_in_changes_between_members_as_percent_of_their_mean_size": 17.5}, "B2GP-PLYP-D3(BJ) against ωB97M-V": {"on_each_member's_sign": {"agree": 6, "disagree": 0}, "on_each_pair's_order": {"agree": 15, "disagree": 0}, "mean_difference": 0.0233, "mean_absolute_difference_as_percent_of_the_mean_size": 3.0, "mean_absolute_difference_in_changes_between_members_as_percent_of_their_mean_size": 39.9}}}, {"quantity": "the adiabatic ionisation energy, in eV", "methods_and_checks": ["Single points in PySCF, in a triple-zeta basis with diffuse functions (quadruple zeta for CCSD(T)), on ωB97X-D3(BJ) structures, with a shared spin–orbit shift and, unless the value is vertical, zero-point energy. A member may never have been made. Each ion has the lowest form that any start reached. Other isomers weren't searched for, and may lie lower. The check that follows covers only the members that are marked as within it. On 23 measured adiabatic ionisation energies of transition metals' compounds (small oxides, carbonyls, Cp compounds and three monofluorides), ωB97M-V is off by a mean of 0.22 eV (2.9%), which passes the limit of 5% that was set beforehand, as do its trends."], "members": [{"member": "Mo(cod)", "note": "The methods disagree on the spin of Mo(cod)⁺: the doublet is lower in B2GP-PLYP-D3(BJ), by up to 0.03 eV. The relaxed Mo(cod)⁺ is taken as the quartet in every method.", "ωB97M-V": 6.06, "PBE0-D3(BJ)": 6.16, "r²SCAN-D4": 6.26, "B2GP-PLYP-D3(BJ)": 6.25}, {"member": "Fe(cod)", "note": "In ωB97M-V, Fe(cod) is a mixture of spins (⟨S²⟩ is 2.52, against 2.00 for a pure triplet), and no energy is corrected for that.", "ωB97M-V": 5.12, "PBE0-D3(BJ)": 5.22, "r²SCAN-D4": 5.58, "B2GP-PLYP-D3(BJ)": 4.74}, {"member": "Ru(cod)", "ωB97M-V": 6.08, "PBE0-D3(BJ)": 6.06, "r²SCAN-D4": 6.09, "B2GP-PLYP-D3(BJ)": 6.34}, {"member": "Rh(cod)", "ωB97M-V": 5.95, "PBE0-D3(BJ)": 5.91, "r²SCAN-D4": 5.91, "B2GP-PLYP-D3(BJ)": 5.95}, {"member": "Ir(cod)", "ωB97M-V": 5.85, "PBE0-D3(BJ)": 5.79, "r²SCAN-D4": 5.81, "B2GP-PLYP-D3(BJ)": 5.78}, {"member": "Pt(cod)", "note": "Pt(cod)⁺ has 2 new Pt–C contacts at a bonding distance (2.17, 2.18 Å). So this value isn't comparable with an intact ion's.", "ωB97M-V": 5.85, "PBE0-D3(BJ)": 5.84, "r²SCAN-D4": 5.85, "B2GP-PLYP-D3(BJ)": 6.02}], "agreement": {"margin": 0.05, "all methods": {"on_each_member's_sign": {"agree": 6, "disagree": 0}, "on_each_pair's_order": {"agree": 12, "disagree": 2, "too_close_to_tell": 1}}, "PBE0-D3(BJ) against ωB97M-V": {"on_each_member's_sign": {"agree": 6, "disagree": 0}, "on_each_pair's_order": {"agree": 13, "disagree": 0, "too_close_to_tell": 2}, "mean_difference": 0.0117, "mean_absolute_difference_as_percent_of_the_mean_size": 0.9, "mean_absolute_difference_in_changes_between_members_as_percent_of_their_mean_size": 22.2}, "r²SCAN-D4 against ωB97M-V": {"on_each_member's_sign": {"agree": 6, "disagree": 0}, "on_each_pair's_order": {"agree": 13, "disagree": 0, "too_close_to_tell": 2}, "mean_difference": 0.0983, "mean_absolute_difference_as_percent_of_the_mean_size": 2.1, "mean_absolute_difference_in_changes_between_members_as_percent_of_their_mean_size": 58.4}, "B2GP-PLYP-D3(BJ) against ωB97M-V": {"on_each_member's_sign": {"agree": 6, "disagree": 0}, "on_each_pair's_order": {"agree": 12, "disagree": 1, "too_close_to_tell": 2}, "mean_difference": 0.0283, "mean_absolute_difference_as_percent_of_the_mean_size": 3.1, "mean_absolute_difference_in_changes_between_members_as_percent_of_their_mean_size": 75.0}}}, {"quantity": "the adiabatic electron affinity, in eV", "methods_and_checks": ["Single points in PySCF, in a triple-zeta basis with diffuse functions (quadruple zeta for CCSD(T)), on ωB97X-D3(BJ) structures, with a shared spin–orbit shift and, unless the value is vertical, zero-point energy. A member may never have been made. Each ion has the lowest form that any start reached. Other isomers weren't searched for, and may lie lower. The check that follows covers only the members that are marked as within it. On 36 measured adiabatic electron affinities of transition metals' compounds (mostly oxides and carbonyls, with only two halides), ωB97M-V is off by a mean of 0.20 eV (9.8%), which passes the limit of 12% that was set beforehand, as do its trends."], "members": [{"member": "Mo(cod)", "note": "The methods disagree on the spin of Mo(cod)⁻: the quartet is lower in PBE0-D3(BJ) and B2GP-PLYP-D3(BJ), by up to 0.04 eV. The relaxed Mo(cod)⁻ is taken as the doublet in every method. In ωB97M-V, Mo(cod)⁻ is a mixture of spins (⟨S²⟩ is 1.46, against 0.75 for a pure doublet), and no energy is corrected for that.", "ωB97M-V": 0.5, "PBE0-D3(BJ)": 0.49, "r²SCAN-D4": 0.54, "B2GP-PLYP-D3(BJ)": 0.47}, {"member": "Fe(cod)", "note": "Fe(cod)⁻ holds its electron so weakly that more diffuse functions might bind it markedly more. In ωB97M-V, Fe(cod) is a mixture of spins (⟨S²⟩ is 2.52, against 2.00 for a pure triplet), and no energy is corrected for that. Its own record has more doubts.", "ωB97M-V": 0.08, "PBE0-D3(BJ)": 0.22, "r²SCAN-D4": 0.23, "B2GP-PLYP-D3(BJ)": 0.06}, {"member": "Ru(cod)", "note": "Ru(cod)⁻ holds its electron so weakly that more diffuse functions might bind it markedly more.", "ωB97M-V": 0.03, "PBE0-D3(BJ)": 0.14, "r²SCAN-D4": 0.18, "B2GP-PLYP-D3(BJ)": 0.11}, {"member": "Rh(cod)", "note": "The methods disagree on the spin of Rh(cod)⁻: the triplet is lower in PBE0-D3(BJ) and r²SCAN-D4, by up to 0.18 eV. The relaxed Rh(cod)⁻ is taken as the singlet in every method.", "ωB97M-V": 0.02, "PBE0-D3(BJ)": -0.02, "r²SCAN-D4": 0.1, "B2GP-PLYP-D3(BJ)": 0.3}, {"member": "Ir(cod)", "ωB97M-V": 0.38, "PBE0-D3(BJ)": 0.42, "r²SCAN-D4": 0.56, "B2GP-PLYP-D3(BJ)": 0.43}, {"member": "Pt(cod)", "ωB97M-V": 0.6, "PBE0-D3(BJ)": 0.67, "r²SCAN-D4": 0.79, "B2GP-PLYP-D3(BJ)": 0.65}], "agreement": {"margin": 0.05, "all methods": {"on_each_member's_sign": {"agree": 4, "disagree": 0, "too_close_to_tell": 2}, "on_each_pair's_order": {"agree": 11, "disagree": 2, "too_close_to_tell": 2}}, "PBE0-D3(BJ) against ωB97M-V": {"on_each_member's_sign": {"agree": 4, "disagree": 0, "too_close_to_tell": 2}, "on_each_pair's_order": {"agree": 13, "disagree": 0, "too_close_to_tell": 2}, "mean_difference": 0.0517, "mean_absolute_difference_as_percent_of_the_mean_size": 25.5, "mean_absolute_difference_in_changes_between_members_as_percent_of_their_mean_size": 28.0}, "r²SCAN-D4 against ωB97M-V": {"on_each_member's_sign": {"agree": 4, "disagree": 0, "too_close_to_tell": 2}, "on_each_pair's_order": {"agree": 12, "disagree": 0, "too_close_to_tell": 3}, "mean_difference": 0.132, "mean_absolute_difference_as_percent_of_the_mean_size": 49.1, "mean_absolute_difference_in_changes_between_members_as_percent_of_their_mean_size": 22.8}, "B2GP-PLYP-D3(BJ) against ωB97M-V": {"on_each_member's_sign": {"agree": 4, "disagree": 0, "too_close_to_tell": 2}, "on_each_pair's_order": {"agree": 11, "disagree": 1, "too_close_to_tell": 3}, "mean_difference": 0.0683, "mean_absolute_difference_as_percent_of_the_mean_size": 31.7, "mean_absolute_difference_in_changes_between_members_as_percent_of_their_mean_size": 40.1}}}, {"quantity": "the peak of the total cross section for ionisation by electrons, in Å²", "methods_and_checks": ["The binary-encounter-Bethe (BEB) model, on PySCF's Hartree–Fock orbitals with its threshold moved to DFT's ionisation energy, or on G₀W₀'s levels from ωB97X-D3(BJ). Both have core potentials beyond Ne. On 1 measured peak cross section of a transition metal's compound, BEB on Hartree–Fock's levels is off by 0.30 Å² (2.0%), but that is too few to judge."], "members": [{"member": "Mo(cod)", "BEB on Hartree–Fock's levels": 27.2, "BEB on G₀W₀'s levels": 31.8}, {"member": "Fe(cod)", "note": "In ωB97M-V, Fe(cod) is a mixture of spins (⟨S²⟩ is 2.52, against 2.00 for a pure triplet), and no energy is corrected for that.", "BEB on Hartree–Fock's levels": 23.6, "BEB on G₀W₀'s levels": 27.6}, {"member": "Ru(cod)", "BEB on Hartree–Fock's levels": 27.4, "BEB on G₀W₀'s levels": 31.9}, {"member": "Rh(cod)", "BEB on Hartree–Fock's levels": 26.3, "BEB on G₀W₀'s levels": 31.5}, {"member": "Ir(cod)", "BEB on Hartree–Fock's levels": 26.8, "BEB on G₀W₀'s levels": 32.0}, {"member": "Pt(cod)", "BEB on Hartree–Fock's levels": 27.0, "BEB on G₀W₀'s levels": 31.3}], "agreement": {"BEB on G₀W₀'s levels against BEB on Hartree–Fock's levels": {"on_each_member's_sign": {"agree": 6, "disagree": 0}, "on_each_pair's_order": {"agree": 11, "disagree": 4}, "mean_difference": 4.63, "mean_absolute_difference_as_percent_of_the_mean_size": 17.6, "mean_absolute_difference_in_changes_between_members_as_percent_of_their_mean_size": 40.2}}}, {"quantity": "the mean static electronic polarisability, in Å³", "methods_and_checks": ["ωB97M-V without its VV10 term, in PySCF, with all electrons in x2c-TZVPPall and diffuse functions. The polarisability is the electronic part alone, from the dipole in small static fields. The check that follows covers only the members that are marked as within it. On 16 measured polarisabilities (of hydrides, halides, three metallocenes and OsO4), ωB97M-V is off by a mean of 0.31 Å³ (3.6%), which passes the limit of 6% that was set beforehand, as do its trends."], "members": [{"member": "Mo(cod)", "ωB97M-V": 20.1}, {"member": "Fe(cod)", "note": "In ωB97M-V, Fe(cod) is a mixture of spins (⟨S²⟩ is 2.52, against 2.00 for a pure triplet), and no energy is corrected for that.", "ωB97M-V": 18.5}, {"member": "Ru(cod)", "ωB97M-V": 18.4}, {"member": "Rh(cod)", "ωB97M-V": 18.3}, {"member": "Ir(cod)", "ωB97M-V": 18.9}, {"member": "Pt(cod)", "ωB97M-V": 19.0}]}]}